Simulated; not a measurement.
{"material": "A free film of monoclinic (P2₁/c) ZrO2 with (010) faces, 6 layers of cations thick, at its crystal's own lattice, with 1 × (O replaced by NH) on each face of the cell", "series": ["A free film of monoclinic (P2₁/c) ZrO2 with (010) faces, 6 layers of cations thick, at its crystal's own lattice, with both faces ended alike. What changes is the ending.", "A free film of ZrO2 with faces that come from the fluorite cube's {100}, 6 layers of cations thick, at its crystal's own lattice, with 1 × (O replaced by NH) on each face of the cell. What changes is the phase and its face.", "A free film of a compound in the phase monoclinic (P2₁/c) with (010) faces, 6 layers of cations thick, at its crystal's own lattice, with 1 × (O replaced by NH) on each face of the cell. What changes is the compound.", "A free film of monoclinic (P2₁/c) ZrO2 with (010) faces, 6 layers of cations thick, at its crystal's own lattice, with n × (O replaced by NH) on each face of the cell. What changes is the number n."], "method": "Plane-wave PAW DFT in VASP 6.6.1, with static nuclei and a 600 eV cutoff, on a neutral periodic film of Zr12O22N2H2 with 14 Å of vacuum and a dipole correction. It was cut from the crystal's r²SCAN+rVV10 structure (indexed on a cell of 5.130, 5.234 and 5.291 Å at 90.0°, 99.1° and 90.0°), with a face of 5.130 × 5.291 Å at 80.9°. Energies are on a 2×2 k-mesh that is shifted off Γ. Levels are on a 2×2 one with Γ, which can miss a band's edge, and so are HSE06's energies, as differences from r²SCAN+rVV10's. One-shot HSE06 is HSE06's energy and levels on r²SCAN+rVV10's orbitals, without self-consistency. There is no vibrational energy, substrate or electrode. The learned potential PET-MAD, with an electrostatic term of ours, relaxed 437 arrangements of a face on 1 cut of the crystal, with the inside held, and then 29 whole films. With its steps, r²SCAN+rVV10 relaxed 1 structure. No larger cell was searched, and no other phase unless the film fell into it. Every atom was free, with no symmetry. The other functionals' values are single points on that structure and on its crystal's. By our own marks, a film keeps its phase if at most a twentieth of its middle layers' bonds break, as few are new, and as vectors they lie within 0.42 Å of the crystal's on average. A bond that moves by over 1.2 Å counts as broken.", "known_errors": ["We have no measured energy for this sort of ending.", "The crystals' ionisation energies in HSE06, one-shot or self-consistent, against 9 from photoemission on oxides and GaN: 7% off on average (our mark is 10%), and 3 are too large in size; the changes between them are 71% off (mark 50%), and 24 of 27 go the right way. This missed our marks.", "A search with twice the effort, from another seed, found a lower form, by over 0.02 J/m², in 3 of 34 films with an ending or moved ions that keep their phase. The largest gain was 0.09 J/m², or 8% of their mean surface energy.", "The records give the forms so found, but a film with no such start may have missed as much.", "With hydrogen on the faces, the levels depend on which of several nearly tied arrangements is lowest. In 33 of our first 94 watered films with several forms, those within 0.1 eV of each other differed by over 0.5 eV in the vacuum's step, and by up to 1.9 eV, or 30% of an ionisation energy.", "In PBEsol, Quantum ESPRESSO's energies for each area differ from VASP's by 1.1% on average, in 82 of our bare films.", "On average over the 319 of our bare ZrO2 films that had both, one-shot HSE06 differs from self-consistent HSE06 by 0.2% in the energy for each area, +0.05 eV (+0.6%) in the ionisation energy and +0.12 eV (+2.4%) in the gap."], "thickness_at_the_crystal's_density_nm": 1.57, "r²SCAN+rVV10_phase": "Of the 42 bonds that its middle has as cut, it has broken 2, and it has made 0 new. As vectors they lie 0.26 Å from the crystal's. The coordination there is 6.6. So it keeps its phase.", "energies": {"about": "The film's energy over that of its crystal and the gases, for the area of its two faces, so it's their mean. The cell takes up 2 NH3 and gives off 2 H2O, as free molecules at 0 K.", "surface_energy_J_per_m2": {"r²SCAN+rVV10": 2.303, "r²SCAN": 2.111, "PBEsol": 2.007, "LDA": 2.238, "one-shot HSE06": 1.977, "HSE06": 1.981, "spread_as_percent_of_the_main_value": 14}, "the_compound's_usual_phase": "monoclinic (P2₁/c)", "the_film's_energy_over_that_phase's_crystal_and_the_gases_meV_per_cation": {"r²SCAN+rVV10": 642.0, "r²SCAN": 588.4, "PBEsol": 559.6, "LDA": 623.9, "one-shot HSE06": 551.2, "HSE06": 552.2}, "coverage": "3.73 × (O replaced by NH) per nm²", "energy_of_the_change_from_the_bare_film_eV": {"for": "each (O replaced by NH)", "r²SCAN+rVV10": 1.173, "r²SCAN": 1.21, "PBEsol": 1.131, "LDA": 1.1, "one-shot HSE06": 1.141, "HSE06": 1.145, "methods_agree_on_the_sign": "yes"}}, "r²SCAN+rVV10_stress": {"about": "The film's stress beyond its crystal's, as the mean of its two faces. It's positive where a face would shrink, and x is along the cell's first axis.", "surface_stress_N_per_m": {"xx": 0.39, "yy": 3.82, "xy": 1.15}}, "levels_eV": {"the_top's_vacuum_over_the_bottom's": {"r²SCAN+rVV10": 0.0, "r²SCAN": 0.0, "PBEsol": 0.0, "LDA": 0.0, "HSE06": 0.0}, "about_the_edges": "Against the vacuum beside each face. The film's own edges are its last filled and first empty levels, wherever in the film they lie. The crystal's edges are those of the bulk, placed by the mean potential at the middle layers' cations, so they leave out surface states and confinement.", "the_film's_own_edges": {"r²SCAN+rVV10": {"top": {"ionisation_energy": 6.38, "electron_affinity": 3.03}, "bottom": {"ionisation_energy": 6.39, "electron_affinity": 3.03}, "gap": 3.35}, "one-shot HSE06": {"top": {"ionisation_energy": 6.95, "electron_affinity": 2.57}, "bottom": {"ionisation_energy": 6.95, "electron_affinity": 2.57}, "gap": 4.38}, "HSE06": {"top": {"ionisation_energy": 6.95, "electron_affinity": 2.66}, "bottom": {"ionisation_energy": 6.95, "electron_affinity": 2.66}, "gap": 4.29}}, "the_crystal's_edges": {"r²SCAN+rVV10": {"top": {"ionisation_energy": 6.99, "electron_affinity": 2.85}, "bottom": {"ionisation_energy": 7.0, "electron_affinity": 2.85}, "gap": 4.14}, "one-shot HSE06": {"top": {"ionisation_energy": 7.72, "electron_affinity": 2.41}, "bottom": {"ionisation_energy": 7.73, "electron_affinity": 2.41}, "gap": 5.31}, "HSE06": {"top": {"ionisation_energy": 7.72, "electron_affinity": 2.5}, "bottom": {"ionisation_energy": 7.72, "electron_affinity": 2.5}, "gap": 5.22}}, "change_in_the_crystal's_ionisation_energy_from_the_bare_film_as_the_faces'_mean": {"r²SCAN+rVV10": -1.09, "one-shot HSE06": -1.08, "HSE06": -1.11, "methods_agree_on_the_sign": "yes"}}, "r²SCAN+rVV10_structure": {"about": "Coordinations are Hoppe's effective ones, with their weighted bond lengths. An anion's charge is Bader's, with its hydrogens'. A face's anions are those down to 1.2 Å under its outer layer of cations.", "space_group_within_0.05_A": "Pc", "its_cut_leaves_two_like_faces": true, "the_crystal": {"coordination": 6.7, "bond_A": 2.143, "bader_charge_e": 2.67, "anions": ["4 O on 3 cations at 2.10 Å, -1.31 e", "4 O on 4 cations at 2.21 Å, -1.36 e"]}, "layers_of_cations_from_the_top": {"coordination": [5.4, 6.5, 6.6, 6.6, 6.5, 5.4], "bond_A": [2.116, 2.148, 2.138, 2.138, 2.148, 2.116], "bader_charge_e": [2.59, 2.66, 2.67, 2.67, 2.66, 2.59]}, "spacings_between_them_A": [2.396, 2.662, 2.599, 2.662, 2.396], "their_changes_from_the_crystal's_percent": [-8.4, 1.7, -0.7, 1.7, -8.4], "each_face's_anions_and_any_foreign_ones_inside": {"top": ["1 NH on 2 cations at 2.08 Å, -1.15 e", "1 O on 2 cations at 1.98 Å, -1.25 e", "2 O on 4 cations at 2.23 Å, -1.38 e"], "bottom": ["1 NH on 2 cations at 2.08 Å, -1.15 e", "1 O on 2 cations at 1.98 Å, -1.25 e", "2 O on 4 cations at 2.23 Å, -1.38 e"]}, "cell_A": [[5.13, 0.0, 0.0], [0.84, 5.224, 0.0], [0.0, 0.0, 31.1]], "fractional_positions": {"H": "0.4985 0.5049 0.7757; 0.4987 0.0052 0.2243", "N": "0.4990 0.5041 0.7429; 0.4991 0.0042 0.2571", "O": "0.0001 0.9986 0.7386; 0.9994 0.5032 0.6788; 0.5000 0.9997 0.6775; 0.5066 0.4978 0.6569; 0.9958 0.0194 0.6527; 0.0964 0.6139 0.5978; 0.5385 0.0225 0.5902; 0.6038 0.5363 0.5756; 0.0639 0.1473 0.5716; 0.9326 0.8463 0.5150; 0.4454 0.0338 0.5023; 0.4454 0.5338 0.4977; 0.9326 0.3463 0.4850; 0.0639 0.6473 0.4284; 0.6038 0.0363 0.4244; 0.5385 0.5225 0.4098; 0.0964 0.1139 0.4022; 0.9958 0.5195 0.3473; 0.5066 0.9978 0.3431; 0.5000 0.4997 0.3225; 0.9994 0.0032 0.3212; 0.0000 0.4985 0.2614", "Zr": "0.7517 0.2478 0.7045; 0.2493 0.7537 0.7043; 0.7479 0.7395 0.6281; 0.2446 0.2600 0.6266; 0.2839 0.7988 0.5487; 0.7281 0.2306 0.5348; 0.7281 0.7306 0.4652; 0.2839 0.2988 0.4513; 0.2446 0.7600 0.3734; 0.7479 0.2395 0.3719; 0.2493 0.2537 0.2957; 0.7517 0.7478 0.2955"}}, "run_times": ["a crystal's r²SCAN+rVV10 relaxation in VASP, with steps from PET-MAD, 10 runs (12 to 24 atoms): 274 to 1,537 s each on 16 vCPUs (AMD EPYC, Intel Xeon).", "a search of the faces with the learned potential PET-MAD, 5 runs (36 to 38 atoms): 90 to 183 s each on 16 vCPUs (AMD EPYC, Intel Xeon).", "a film's r²SCAN+rVV10 relaxation in VASP, with steps from PET-MAD, 2 runs (36 to 38 atoms): 477 to 779 s each on 16 vCPUs (AMD EPYC).", "relaxations with the learned potential PET-MAD, 3 runs (36 to 38 atoms): 30 to 37 s each on 8 vCPUs (AMD EPYC, Intel Xeon).", "a film's single points in VASP, in r²SCAN+rVV10, r²SCAN, PBEsol and the LDA, with Bader's charges by critic2, 2 runs (36 to 38 atoms): 552 to 644 s each on 16 vCPUs (AMD EPYC).", "a film's one-shot HSE06 single point in VASP, after one in r²SCAN+rVV10, 2 runs (36 to 38 atoms): 327 to 389 s each on 16 vCPUs (AMD EPYC).", "a film's HSE06 single point in VASP, after one in r²SCAN+rVV10, 2 runs (36 to 38 atoms): 2,090 to 3,030 s each on 32 vCPUs (AMD EPYC).", "a crystal's single points in VASP, in r²SCAN+rVV10, r²SCAN, PBEsol and the LDA, with Bader's charges by critic2 (12 atoms): 173 s on 8 vCPUs (AMD EPYC).", "a crystal's one-shot HSE06 single point in VASP, after one in r²SCAN+rVV10, 2 runs (12 atoms): 112 to 197 s each on 8 vCPUs (AMD EPYC).", "a crystal's HSE06 single point in VASP, after one in r²SCAN+rVV10 (12 atoms): 1,066 s on 16 vCPUs (AMD EPYC).", "a crystal's single points in VASP, in r²SCAN+rVV10, r²SCAN, PBEsol and the LDA, with Bader's charges by critic2 (12 atoms): 179 s on 16 vCPUs (AMD EPYC).", "a crystal's HSE06 single point in VASP, after one in r²SCAN+rVV10 (12 atoms): 1,148 s on 32 vCPUs (AMD EPYC).", "a crystal's r²SCAN+rVV10 relaxation in VASP, with steps from PET-MAD, 2 runs (12 atoms): 330 to 446 s each on 8 vCPUs (Intel Xeon).", "a molecule's r²SCAN+rVV10 relaxation in VASP, and its single points in the other functionals, 2 runs (3 to 4 atoms): 344 to 457 s each on 16 vCPUs (AMD EPYC, Intel Xeon)."]}